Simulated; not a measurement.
{"formula": "SrNiRu2O8", "space_group": "C2/m", "property": "electric field gradients and quadrupole couplings", "method": {"name": "r²SCAN+U (U = 2.4 eV on Ni)", "program": "our DFT code", "known_error": "In our tests on 74 crystals, none a known magnet or with a U, 83 quadrupole couplings lay typically 10% from the measured ones, but small ones can be far off, and in four salts with nearly degenerate d orbitals Fe's Mössbauer splittings were mostly 1.6 to 3 times too large."}, "notes": ["The gradients are for atoms at rest. Vzz is the tensor's principal value of largest size. A coupling is the size of eQVzz/h, for the isotope's tabulated quadrupole moment Q (Stone, IAEA, INDC(NDS)-0833, 2021). A site's number counts its element's sites in the structure's order.", "The gradient at Ni is less sure than the known error says. In our repeats of gradients over 0.3 × 10²¹ V/m² that passed our other checks, our DFT code's and VASP's sizes differed by over a quarter at 17 of 48 sites of Ni and 12 of 44 of Ir, against 4% of all others.", "The gradients are those of the magnetic state, whose order, uneven filling of the orbitals or slight distortion can give a site a gradient or an asymmetry that the structure's symmetry forbids. Where it makes a site's atoms differ, the largest is given. An NQR line leaves out the hyperfine field of that order, which would split it.", "The remaining notes are on the crystal's structure and ground state.", "r²SCAN+U can choose the wrong magnetic order, or give one to a crystal that really has none."], "caution": "The crystal's structure or ground state is in some doubt; see the notes after the results.", "structure": {"cell": {"a": 8.348, "b": 5.755, "c": 7.321, "beta": 94.07}, "sites": [["Sr", "2a", 0, 0, 0], ["Ni", "2c", 0, 0, 0.5], ["Ru", "4i", 0.3792, 0, 0.7126], ["O", "4i", 0.2374, 0, 0.5249], ["O", "4i", 0.2962, 0, 0.9275], ["O", "8j", 0.0051, 0.2391, 0.2926]], "relaxed_in": "r²SCAN+U (U = 2.4 eV on Ni)", "starting_structure": "a calculated one from the Alexandria database"}, "values": {"sites": {"Sr": {"Vzz_1e21_V_per_m2": -9.96, "asymmetry": 0.3, "isotope": "87Sr", "quadrupole_coupling_size_MHz": 73.5, "highest_NQR_line_MHz": 12.2}, "Ni": {"Vzz_1e21_V_per_m2": -2.42, "asymmetry": 0.02, "isotope": "61Ni", "quadrupole_coupling_size_MHz": 9.49, "highest_NQR_line_MHz": 4.75}, "Ru": {"Vzz_1e21_V_per_m2": 4.77, "asymmetry": 0.2, "isotope": "101Ru", "quadrupole_coupling_size_MHz": 53.1, "highest_NQR_line_MHz": 15.8}, "O1": {"Vzz_1e21_V_per_m2": 9.17, "asymmetry": 0.4, "Vzz_axis": "towards a neighbouring Ru", "isotope": "17O", "quadrupole_coupling_size_MHz": 5.68, "highest_NQR_line_MHz": 1.65}, "O2": {"Vzz_1e21_V_per_m2": 9.41, "asymmetry": 0.09, "Vzz_axis": "towards a neighbouring Ru", "isotope": "17O", "quadrupole_coupling_size_MHz": 5.83, "highest_NQR_line_MHz": 1.75}, "O3": {"Vzz_1e21_V_per_m2": 9.72, "asymmetry": 0.18, "Vzz_axis": "towards a neighbouring Ru", "isotope": "17O", "quadrupole_coupling_size_MHz": 6.02, "highest_NQR_line_MHz": 1.79}}}, "ground_state": {"method": "r²SCAN+U", "program": "our DFT code", "energy_above_hull_meV_per_atom": 102, "magnetic_order": "antiferromagnetic"}, "notes_on_the_results": {"notes": ["By Löwdin's projections, O1's p orbital along the axis of Vzz holds 1.43 electrons, and the two across it 1.68 each on average; O2's p orbital along the axis of Vzz holds 1.41 electrons, and the two across it 1.68 each on average; O3's p orbital along the axis of Vzz holds 1.44 electrons, and the two across it 1.71 each on average. These counts move charge from anions to cations, so they compare only between sites with like neighbours, and to about 0.03 electron. In our tests such counts followed large changes of a gradient, but not always those of about 10%.", "The remaining notes are on the crystal's structure and ground state.", "The crystal has moments on Ru, which has no U, and in our tests on such compounds the gap in r²SCAN+U was typically a third of HSE06's.", "The ground state leaves out spin–orbit coupling, which is strong on Ru, and can change or remove the moments, and with them the order and any gap."]}, "run_times": {"this_property": ["Our DFT code, r²SCAN+U single point with electric field gradients (24 atoms, 120 k-points, spin-polarised): 45 s on 16 vCPUs (AMD EPYC).", "Our DFT code, r²SCAN+U single point (24 atoms, 120 k-points, spin-polarised): 75 s on 16 vCPUs (AMD EPYC).", "Together these used 32 vCPU-minutes."]}}